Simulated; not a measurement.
{"formula": "Ag2CO3", "space_group": "P31c", "property": "band gap under pressure", "method": {"name": "r²SCAN, from cells of slightly less and more volume with the shape and atoms relaxed, at 0 K", "program": "dft", "known_error": "In our tests of r²SCAN on nine mostly stiff crystals without moments, the gap's dE/d ln V was on average 1.0 eV from the measured one and its dE/dP 7 meV per GPa, though a soft crystal's error per GPa can be many times that."}, "notes": ["The remaining notes are on the crystal's structure and ground state.", "A real form can lie above another if it is made at high pressure or temperature. DFT can also misrank two forms, as r²SCAN puts rutile above anatase, and hcp Co above bcc.", "r²SCAN puts Cu's and Ag's filled d levels too high, so such a compound's gap is typically 0.8 to 1.5 eV too narrow, and can close."], "caution": "Some of these results are doubtful; see the notes after them.", "structure": {"cell": {"a": 9.307, "c": 6.143}, "sites": [["Ag", "6c", 0.0184, 0.3496, 0], ["Ag", "6c", 0.0303, 0.6963, 0.2159], ["C", "2a", 0, 0, 0.1226], ["C", "2b", "1/3", "2/3", 0.2789], ["C", "2b", "1/3", "2/3", 0.767], ["O", "6c", 0.0765, 0.1593, 0.6232], ["O", "6c", 0.1741, 0.5797, 0.2785], ["O", "6c", 0.2376, 0.5076, 0.7654]], "relaxed_in": "r²SCAN", "starting_structure": "a calculated one from the Materials Project"}, "values": {"gap_slope_with_pressure_meV_per_GPa": 12.6, "gap_slope_with_log_volume_eV": -0.66, "least_direct_gap_slope_with_log_volume_eV": -0.66, "hydrostatic_bulk_modulus_GPa": 52.2}, "ground_state": {"method": "r²SCAN", "program": "dft", "energy_above_hull_meV_per_atom": 28, "band_gap_eV": 1.16, "magnetic_order": "none"}, "notes_on_the_results": {"notes": ["With 2% less and more volume (steps of 0.02 in ln V), and the shape and atoms relaxed, the pressure changes by +1.13 and −0.96 GPa, which is a bulk modulus of 52.2 GPa. Each 1% of volume changes a by 0.03% and c by 0.94%.", "The r²SCAN gap changes by +13 meV when squeezed and by −13 meV when stretched, so dE/d ln V is −0.66 eV and dE/dP is 12.6 meV per GPa.", "The gap stays direct, so the least direct gap has nearly the same slope.", "Its elastic constants didn't settle whether the structure is mechanically stable, and these results are for it with its symmetry kept.", "A slope of under 1 eV in the volume is within the method's error, so even its sign is unsure.", "The remaining notes are on the crystal's structure and ground state.", "The crystal lies 28 meV per atom above another structure of this formula, a measured one (COD 1007035) in space group P2_1/m."]}, "run_times": {"this_property": ["r²SCAN relaxation in a fixed cell, 7 runs (36 atoms, 96 k-points): from 32 s (3 steps) to 52 s (5 steps) on 16 vCPUs (AMD EPYC), summing to 4.7 min.", "r²SCAN single point with band energies, 3 runs (36 atoms, 24 k-points, bands at 23 k-points): 15 to 17 s each on 16 vCPUs (AMD EPYC), summing to 48 s.", "Together these used 88 vCPU-minutes."]}}